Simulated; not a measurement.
{"formula": "CsCaCl3", "space_group": "Pm-3m", "property": "cell", "units": {"volume": "Å³ per atom", "a": "Å"}, "notes": ["A calculated cell leaves out zero-point and thermal expansion, unless its method names them.", "A method without structure_from relaxed the crystal itself. Its time sums all of its runs on this crystal, with any search of magnetic orders. A method with structure_from starts from that ground state, whose runs its time leaves out, and so does one with relaxed_again_from, which then relaxes the crystal by its own method. Runs on elements and free atoms, which many crystals share, are mostly left out too. Machines differ, so like runs' times can differ severalfold. K-points are counted before symmetry."], "calculated": {"the local density approximation": [{"method": "LDA", "program": "our DFT code", "values": {"volume": 28.89, "a": 5.247}, "vCPU_hours": 0.043, "longest_run": "Our DFT code, LDA single point with band energies (5 atoms, 54 k-points, bands at 36 k-points): 10 s on 4 vCPUs (AMD EPYC)"}], "GGAs": [{"method": "AM05", "program": "VASP 6.6.1", "values": {"volume": 31.75, "a": 5.415}}, {"method": "BLYP", "program": "our DFT code", "values": {"volume": 34.19, "a": 5.55}, "vCPU_hours": 0.058, "longest_run": "Our DFT code, BLYP relaxation (5 atoms, 256 k-points, 2 steps): 11 s on 4 vCPUs (AMD EPYC)"}, {"method": "PBE", "program": "VASP 6.6.1", "values": {"volume": 32.58, "a": 5.461}}, {"method": "PBE", "program": "our DFT code", "values": {"volume": 32.63, "a": 5.464}, "vCPU_hours": 0.041, "longest_run": "Our DFT code, PBE single point with band energies (5 atoms, 54 k-points, bands at 36 k-points): 11 s on 4 vCPUs (AMD EPYC)"}, {"method": "PBEsol", "program": "our DFT code", "values": {"volume": 30.65, "a": 5.351}, "vCPU_hours": 0.044, "longest_run": "Our DFT code, PBEsol single point with band energies (5 atoms, 54 k-points, bands at 36 k-points): 8 s on 4 vCPUs (Intel Xeon)"}, {"method": "PBEsol", "program": "VASP 6.6.1", "values": {"volume": 30.61, "a": 5.349}}, {"method": "revPBE", "program": "our DFT code", "values": {"volume": 34.62, "a": 5.573}, "vCPU_hours": 0.067, "longest_run": "Our DFT code, revPBE relaxation (5 atoms, 54 k-points, 5 steps): 12 s on 4 vCPUs (AMD EPYC)"}, {"method": "RPBE", "program": "our DFT code", "values": {"volume": 35.15, "a": 5.602}, "vCPU_hours": 0.054, "longest_run": "Our DFT code, RPBE single point (5 atoms, 54 k-points, spin-polarised): 9 s on 4 vCPUs (AMD EPYC)"}], "GGAs with dispersion forces": [{"method": "BEEF-vdW", "program": "VASP 6.6.1", "values": {"volume": 33.71, "a": 5.524}}, {"method": "optB86b-vdW", "program": "VASP 6.6.1", "values": {"volume": 30.9, "a": 5.366}}, {"method": "optB88-vdW", "program": "VASP 6.6.1", "values": {"volume": 31.03, "a": 5.373}}, {"method": "PBE+D3", "program": "our DFT code", "values": {"volume": 31.38, "a": 5.393}, "vCPU_hours": 0.043, "longest_run": "Our DFT code, PBE+D3 single point with band energies (5 atoms, 54 k-points, bands at 36 k-points): 10 s on 4 vCPUs (AMD EPYC)"}, {"method": "rev-vdW-DF2", "program": "VASP 6.6.1", "values": {"volume": 31.04, "a": 5.374}}, {"method": "revPBE+D3", "program": "our DFT code", "values": {"volume": 32.04, "a": 5.431}, "vCPU_hours": 0.044, "longest_run": "Our DFT code, revPBE+D3 single point (5 atoms, 54 k-points, spin-polarised): 9 s on 4 vCPUs (AMD EPYC)"}, {"method": "rVV10", "program": "VASP 6.6.1", "values": {"volume": 31.16, "a": 5.381}}, {"method": "vdW-DF-cx", "program": "VASP 6.6.1", "values": {"volume": 30.94, "a": 5.368}}, {"method": "vdW-DF2", "program": "VASP 6.6.1", "values": {"volume": 32.91, "a": 5.48}}, {"method": "vdW-DF3-opt2", "program": "VASP 6.6.1", "values": {"volume": 30.63, "a": 5.35}}], "meta-GGAs": [{"method": "LAK", "program": "VASP 6.6.1", "values": {"volume": 31.44, "a": 5.397}}, {"method": "MS2", "program": "VASP 6.6.1", "values": {"volume": 31.72, "a": 5.413}}, {"method": "revTPSS", "program": "VASP 6.6.1", "values": {"volume": 32.09, "a": 5.434}}, {"method": "r²SCAN", "program": "our DFT code", "values": {"volume": 31.62, "a": 5.407}, "vCPU_hours": 0.051, "longest_run": "Our DFT code, r²SCAN relaxation (5 atoms, 54 k-points, 3 steps): 9 s on 4 vCPUs (AMD EPYC)"}, {"method": "r²SCAN", "program": "VASP 6.6.1", "values": {"volume": 31.6, "a": 5.406}}, {"method": "r²SCAN", "program": "ABINIT 10.8.3", "values": {"volume": 31.77, "a": 5.416}}, {"method": "r²SCAN+D3", "program": "our DFT code", "values": {"volume": 31.09, "a": 5.377}, "vCPU_hours": 0.041, "longest_run": "Our DFT code, r²SCAN+D3 single point with band energies (5 atoms, 54 k-points, bands at 10 k-points): 9 s on 4 vCPUs (AMD EPYC)"}, {"method": "r²SCAN+D4", "program": "our DFT code", "values": {"volume": 31.35, "a": 5.392}, "vCPU_hours": 0.041, "longest_run": "Our DFT code, r²SCAN+D4 relaxation (5 atoms, 54 k-points, 4 steps): 8 s on 4 vCPUs (Intel Xeon)"}, {"method": "r²SCAN+rVV10", "program": "our DFT code", "values": {"volume": 30.91, "a": 5.367}, "vCPU_hours": 0.044, "longest_run": "Our DFT code, r²SCAN+rVV10 relaxation (5 atoms, 54 k-points, 4 steps): 9 s on 4 vCPUs (Intel Xeon)"}, {"method": "r²SCAN-L", "program": "VASP 6.6.1", "values": {"volume": 31.11, "a": 5.378}}, {"method": "SCAN", "program": "VASP 6.6.1", "values": {"volume": 31.38, "a": 5.394}}], "hybrid functionals": [{"method": "B3LYP", "program": "our DFT code", "values": {"volume": 33.32, "a": 5.502}, "vCPU_hours": 0.15, "longest_run": "Our DFT code, r²SCAN single point with band energies (5 atoms, 54 k-points, bands at 36 k-points): 14 s on 4 vCPUs (Intel Xeon)"}, {"method": "HSE06", "program": "our DFT code", "values": {"volume": 32.22, "a": 5.441}, "vCPU_hours": 0.14, "longest_run": "Our DFT code, r²SCAN single point with band energies (5 atoms, 54 k-points, bands at 36 k-points): 13 s on 4 vCPUs (Intel Xeon)"}, {"method": "HSE06", "program": "VASP 6.6.1", "values": {"volume": 32.23, "a": 5.442}}, {"method": "HSE06+D3", "program": "our DFT code", "values": {"volume": 30.68, "a": 5.353}, "vCPU_hours": 0.12, "longest_run": "Our DFT code, r²SCAN+rVV10 single point with band energies (5 atoms, 54 k-points, bands at 10 k-points): 10 s on 4 vCPUs (AMD EPYC)"}, {"method": "HSEsol", "program": "our DFT code", "values": {"volume": 30.75, "a": 5.357}, "vCPU_hours": 0.27, "longest_run": "Our DFT code, HSEsol relaxation (5 atoms, 3×3×3 k-mesh, 4 steps): 42 s on 16 vCPUs (Intel Xeon)"}, {"method": "PBE0", "program": "our DFT code", "values": {"volume": 32.18, "a": 5.439}, "vCPU_hours": 0.13, "longest_run": "Our DFT code, PBE0 relaxation (5 atoms, 3×3×3 k-mesh, 4 steps): 11 s on 16 vCPUs (Intel Xeon)"}, {"method": "r²SCAN0", "program": "our DFT code", "values": {"volume": 31.62, "a": 5.407}, "vCPU_hours": 0.12, "longest_run": "Our DFT code, r²SCAN0 relaxation (5 atoms, 3×3×3 k-mesh, 2 steps): 11 s on 16 vCPUs (Intel Xeon)"}, {"method": "r²SCANh", "program": "our DFT code", "values": {"volume": 31.62, "a": 5.407}, "vCPU_hours": 0.16, "longest_run": "Our DFT code, r²SCANh single point (5 atoms, 32 k-points): 14 s on 16 vCPUs (Intel Xeon)"}]}, "without_a_value": [{"methods": ["OFR2 in VASP"], "why": "Our set-up doesn't run it."}], "notes_on_the_results": {"notes": ["The starting structure is the ideal cubic perovskite, at the Materials Project's calculated volume, with 5 atoms in the primitive cell."]}}